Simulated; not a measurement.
{"formula": "LaMoN3", "space_group": "Ama2", "property": "lattice thermal conductivity", "of": {"temperature_K": 300}, "method": {"name": "harmonic phonons by finite displacements in r²SCAN", "program": "Our DFT code for the forces and phonopy 4.13 for the interpolation, with our own scripts for the force constants and sums", "known_error": "In our tests of r²SCAN, 11 of 136 crystals with a measured structure had an imaginary mode, and in 7 crystals whose lowest mode was at 20i to 73i cm⁻¹, VASP's lay within 9 cm⁻¹ of it."}, "notes": ["Wavevectors q are in the reciprocal axes of the conventional cell.", "The remaining notes are on the crystal's structure and ground state.", "The gap in r²SCAN is typically 20 to 30% too narrow, by our tests."], "caution": "Some of these results are doubtful; see the notes after them.", "structure": {"cell": {"a": 3.956, "b": 14.318, "c": 5.746}, "sites": [["La", "4b", 0.25, 0.1731, 0], ["Mo", "4b", 0.25, 0.4128, 0.0511], ["N", "4b", 0.25, 0.0564, 0.6167], ["N", "4b", 0.25, 0.3134, 0.251], ["N", "4b", 0.25, 0.3618, 0.7684]], "relaxed_in": "r²SCAN", "starting_structure": "a calculated one from the Materials Project"}, "values": {"conductivity_W_per_m_K": null}, "ground_state": {"method": "r²SCAN", "program": "our DFT code", "energy_above_hull_meV_per_atom": 18, "magnetic_order": "none"}, "notes_on_the_results": {"notes": ["No conductivity was calculated, since the Boltzmann equation needs every phonon to be real.", "There are imaginary modes at 1 of the 7 wavevectors that were calculated. The lowest calculated mode is 18i cm⁻¹ at q = (2/5, 0, 0). It has 78% of its kinetic energy on La and 17% on N. N moves furthest. So the crystal would probably distort at 0 K, unless zero-point motion prevents it. Heat can make such a structure stable, which harmonic phonons can't show.", "The remaining notes are on the crystal's structure and ground state.", "The crystal lies 18 meV per atom above another structure of this formula, one from the Materials Project in space group C2/c."]}, "run_times": {"this_property": ["Our DFT code, r²SCAN single point, 22 runs (10 atoms): from 15 s (200 k-points) to 70 s (192 k-points) on 4 vCPUs (Intel Xeon), summing to 19 min.", "Our DFT code, r²SCAN single point, 69 runs: from 8 s (20 atoms, 96 k-points) to 89 s (50 atoms, 40 k-points) on 16 vCPUs, summing to 34 min.", "Our DFT code, r²SCAN DFPT permittivity and Born charges with their ground state (10 atoms, 168 k-points, further k-points of its own for the field's response): 33 s on 16 vCPUs (Intel Xeon).", "phonopy, phonon spectrum and thermal properties from given force constants (10 atoms): 2 s on 4 vCPUs (AMD EPYC).", "phonopy, phonon density of states from given force constants (10 atoms): 2 s on 4 vCPUs (AMD EPYC).", "Together these used 11 vCPU-hours."]}}